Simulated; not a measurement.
{"formula": "GaN", "space_group": "F-43m", "property": "the electronic and static permittivities, Born charges and optical vibrations at Γ", "method": {"name": "the dielectric response, starting from the crystal as relaxed in PBE", "program": "our DFT code", "run_in": "PBE", "as_run": ["Our DFT code calculated the response to a field and the vibrations at Γ by perturbation theory in PBE, for the relaxed crystal. The k-mesh may be coarse for the vibrations. It wasn't refined further, since a small error in their forces would change the static permittivity by under 4%."], "by_quantity": ["birefringence: PBE, of the electrons alone, at long wavelengths; in size", "refractive index: PBE, of the electrons alone, at long wavelengths"], "in_general": "Perturbation theory gives the electronic permittivity and, except in most magnets, the Born charges. Where it can't take the ground state's functional, another stands in. Harmonic vibrations give the ions' part. Against measurements, r²SCAN's electronic permittivity was typically 5% off (HSE06's 2%), at worst 31% high or 66% low, and the top frequency 3%. Across 120 crystals, r²SCAN's static permittivity was typically 4% off below 20, and 21% above. Our DFT code gives the electrons' response and force constants. A repeat uses VASP. Our own scripts take slopes where runs give only forces or Berry phases, impose symmetry and sum rules, find the modes, and apply Gonze and Lee's formulas."}, "notes": ["Our DFT code calculated the response to a field and the vibrations at Γ by perturbation theory in PBE, for the relaxed crystal. The k-mesh may be coarse for the vibrations. It wasn't refined further, since a small error in their forces would change the static permittivity by under 4%."], "structure": {"cell": {"a": 4.548}, "sites": [["Ga", "4a", 0, 0, 0], ["N", "4c", 0.25, 0.25, 0.25]], "relaxed_in": "PBE", "starting_structure": "a calculated one from the Open Quantum Materials Database"}, "values": {"electronic_permittivity": 6.15, "static_permittivity": 11.0, "refractive_index": 2.479, "birefringence": 0, "lowest_optical_vibration_at_Γ_in_cm⁻¹": 517, "highest_vibration_at_Γ_without_the_longitudinal_shift_in_cm⁻¹": 517, "highest_vibration_at_Γ_with_the_longitudinal_shift_in_cm⁻¹": 691}, "notes_on_the_results": {"notes": ["Electronic permittivity ε∞, with the ions held: 6.15. Well below the gap and above the vibrations, the mean gives a refractive index of 2.479.", "Born charges in e, as means over directions: Ga +2.69, N −2.69.", "Static permittivity, with the ions free and the cell held: 11.0. The ions' part comes from the vibration at 517 cm⁻¹, whose kinetic energy is 83% N and 17% Ga.", "Optical vibrations at Γ, without the longitudinal shift, in cm⁻¹: 517* (×3). Those marked * are infrared-active. With the field that a long polar wave brings, the highest frequency in any direction is 691 cm⁻¹."]}, "run_times": {"this_calculation": ["Our DFT code, PBE DFPT Γ-point phonons, permittivity and Born charges with their ground state (2 atoms, 9×9×9 k-mesh, 10×10×10 k-mesh for the field's response in a reduced basis): 62 s on 4 vCPUs (Intel Xeon)."]}}